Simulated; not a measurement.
{"formula": "HfIn", "space_group": "P4/mmm", "property": "surface energy and work function", "of": {"face": "(1 0 0)", "termination": "half a plane of In, with Hf at 1.55 Å beneath it as cut"}, "method": {"name": "r²SCAN on a slab", "program": "dft", "known_error": "In our r²SCAN tests, work functions were 0.2 eV too low on average and up to 0.7 (37 faces of 16 crystals), and five elements' mean surface energies within 21% of measurement; compounds' are untested."}, "notes": ["The surface stress is rough: in our test on one face of a metal, it went from 0.8 to 1.9 N/m with the mesh and the thickness.", "The cut leaves half of one plane on each side, and a face that ends in a whole plane can have very different values.", "The cut breaks 29.0 Hf–In (3.12 Å), 7.3 Hf–Hf (3.10 Å) and 7.3 In–In (3.10 Å) bonds per nm², for the two new faces together.", "The slab is bare and stoichiometric. A learned potential (PET-OMat) chose its cut and starting positions, from which r²SCAN relaxed it. A reconstruction may have been missed, and no other thickness was tried.", "The values leave out spin–orbit coupling."], "caution": "The crystal's structure or ground state is in some doubt; see the notes after the results.", "structure": {"cell": {"a": 3.1, "c": 4.442}, "sites": [["Hf", "1a", 0, 0, 0], ["In", "1d", 0.5, 0.5, 0.5]], "relaxed_in": "r²SCAN", "starting_structure": "a calculated one, made by putting other elements into a structure from the Materials Project or the Crystallography Open Database and relaxing it with the learned potential PET-OMat", "slab": {"atoms": 20, "thickness_A": 15.5, "surface_cell": {"a": 3.1, "b": 8.88, "gamma": 90.0}}}, "values": {"surface_energy_J_per_m2": 1.54, "work_function_eV": 4.19, "tensile_surface_stress_averaged_over_directions_N_per_m": 0.8, "outer_atoms_move_out_from_slab_middle_A": {"In": -0.07}}, "ground_state": {"method": "r²SCAN", "program": "dft", "energy_above_hull_meV_per_atom": 0, "magnetic_order": "none"}, "notes_on_the_results": {"notes": ["Another cut of this face gives 1.69 J/m², as the mean of its two sides.", "The remaining notes are on the crystal's structure and ground state.", "Learned potentials relaxed some other structures of this formula and put them higher, and DFT didn't calculate them, so one may still be lower."]}, "run_times": {"this_property": ["The learned potential PET-OMat, first guess at the structure, which DFT may not use (2 atoms): 9 s on 4 vCPUs (AMD EPYC).", "The learned potential PET-OMat, screening and relaxations of candidate slabs, 3 runs (at most 112 atoms): from 16 s (1 face) to 63 s (12 faces) on 16 vCPUs (AMD EPYC), summing to 98 s.", "r²SCAN relaxation in a fixed cell, 2 runs (cell with vacuum, 4 steps): 15 s (12 atoms, 84 k-points) and 58 s (10 atoms, 108 k-points) on 16 vCPUs.", "r²SCAN relaxation in a fixed cell, 2 runs (cell with vacuum, 4 steps): 47 s (8 atoms, 144 k-points) and 82 s (20 atoms, 60 k-points) on 4 vCPUs (Intel Xeon).", "r²SCAN single point, 8 runs: from 15 s (2 atoms, 4,680 k-points) to 2.8 min (20 atoms, 126 k-points, cell with vacuum) on 4 vCPUs, summing to 7.5 min.", "Together these used 85 vCPU-minutes.", "These runs were for 4 cuts of its faces together."]}}